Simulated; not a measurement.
{"formula": "Nd2AlGe6", "space_group": "C2/m", "property": "electric field gradients and quadrupole couplings", "method": {"name": "r²SCAN", "program": "our DFT code", "known_error": "In our tests on 74 crystals, 83 quadrupole couplings of various elements lay typically 10% from the measured ones, and within 25% four times in five, though small ones can be far off."}, "notes": ["The gradients are for atoms at rest. Vzz is the tensor's principal value of largest size. A coupling is the size of eQVzz/h, for the isotope's tabulated quadrupole moment Q (Stone, IAEA, INDC(NDS)-0833, 2021). A site's number counts its element's sites in the structure's order.", "In our tests on five metals of lanthanides with 4f in the core, each relaxed in both codes, our DFT code's and VASP's gradients at atoms other than the lanthanide and Pt differed by up to a quarter, and small ones and their asymmetries by more.", "Any hyperfine field from the 4f moments of Nd is left out.", "The remaining notes are on the crystal's structure and ground state.", "Nd is calculated as trivalent, with its 4f electrons held in the core, so their moment and levels are left out. Its PAW file is pslibrary's, regenerated with an added f projector that was set by agreement with VASP."], "caution": "Some of these results are doubtful; see the notes after them.", "structure": {"cell": {"a": 8.342, "b": 8.725, "c": 10.712, "beta": 101.71}, "sites": [["Nd", "8j", 0.0873, 0.2474, 0.3365], ["Al", "4i", 0.1988, 0, 0.8044], ["Ge", "4i", 0.0706, 0, 0.1137], ["Ge", "4i", 0.1457, 0, 0.5627], ["Ge", "4i", 0.3631, 0, 0.418], ["Ge", "4i", 0.4898, 0, 0.1143], ["Ge", "8j", 0.2191, 0.288, 0.8859]], "relaxed_in": "r²SCAN", "starting_structure": "a calculated one from the Materials Project"}, "values": {"sites": {"Nd": {"Vzz_1e21_V_per_m2": null}, "Al": {"Vzz_1e21_V_per_m2": -1.22, "asymmetry": 0.8, "Vzz_axis": "along a", "isotope": "27Al", "quadrupole_coupling_size_MHz": 4.33, "highest_NQR_line_MHz": 1.18}, "Ge1": {"Vzz_1e21_V_per_m2": 3.48, "asymmetry": 0.97, "isotope": "73Ge", "quadrupole_coupling_size_MHz": 16.5, "highest_NQR_line_MHz": 2.53}, "Ge2": {"Vzz_1e21_V_per_m2": 9.27, "asymmetry": 0.97, "isotope": "73Ge", "quadrupole_coupling_size_MHz": 43.9, "highest_NQR_line_MHz": 6.74}, "Ge3": {"Vzz_1e21_V_per_m2": -11.4, "asymmetry": 0.64, "isotope": "73Ge", "quadrupole_coupling_size_MHz": 54.0, "highest_NQR_line_MHz": 8.7}, "Ge4": {"Vzz_1e21_V_per_m2": 3.54, "asymmetry": 0.96, "isotope": "73Ge", "quadrupole_coupling_size_MHz": 16.8, "highest_NQR_line_MHz": 2.57}, "Ge5": {"Vzz_1e21_V_per_m2": -4.53, "asymmetry": 0.33, "isotope": "73Ge", "quadrupole_coupling_size_MHz": 21.4, "highest_NQR_line_MHz": 3.54}}}, "ground_state": {"method": "r²SCAN", "program": "our DFT code", "energy_above_hull_meV_per_atom": 21, "magnetic_order_without_4f_moments": "none"}, "notes_on_the_results": {"notes": ["In 10²¹ V/m², Vzz comes out as +3.56 (asymmetry 0.88) at Nd. That isn't given as a value, since the 4f electrons are frozen as a round shell, which leaves out their own gradient.", "By Löwdin's projections, Al's p orbital along the axis of Vzz holds 0.72 electrons, and the two across it 0.65 each on average. These counts move charge from anions to cations, so they compare only between sites with like neighbours, and to about 0.03 electron. In our tests an imbalance of under 0.2 electron followed the gradient poorly.", "At Ge1, Ge2, Ge3, Ge4 and Ge5, a coarser mesh of k-points may change the gradient by up to a quarter, or by 0.04 × 10²¹ V/m² where it is small.", "Where the asymmetry is near 1, Vzz's sign and axis say little."]}, "run_times": {"this_property": ["Our DFT code, r²SCAN single point with electric field gradients, 2 runs (18 atoms): 24 s (240 k-points) and 42 s (540 k-points) on 16 vCPUs (AMD EPYC).", "Our DFT code, r²SCAN single point (18 atoms, 240 k-points): 20 s on 16 vCPUs (AMD EPYC).", "Together these used 23 vCPU-minutes."]}}